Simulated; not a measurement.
{"material": "amorphous Zn₆₀Mg₂₁Ga₁₁In₈ oxide", "family": "amorphous oxide semiconductors", "design": {"base": "Zn", "second": "In", "second_percent": 8, "third": "Ga", "third_percent": 11, "fourth": "Mg", "fourth_percent": 21}, "nominal_atomic_percent": {"Ga": 5.25, "In": 3.82, "Mg": 10.02, "O": 52.27, "Zn": 28.64}, "method": "One cell of this glass, which learned potentials quenched from the melt and DFT then relaxed. One cell's values scatter about the glass's. Springs kept the hot anions from pairing. So fast a quench leaves more disorder than a real glass has, and the composition may really crystallise or unmix. VASP then calculated the cells in r²SCAN+rVV10 at one k-point, without spin. A cell counts as relaxed if no force is over 0.15 eV/Å. A learned potential proposes how the ions follow a strain or a field, and directions in which it slides are pinned. That can leave one cell's modulus a fifth too high. The moduli are Voigt's averages, an upper bound. Neighbours are counted within 1.32 times the cation's usual distance to its three nearest anions, and their means are over the cations. The mean bond length averages each kind of bond's median. The formation energy is from the elements' crystals and molecules, whose runs had their own cutoff and k-meshes, with no correction. The electrons' responses are plain r²SCAN's. ε∞ is from our DFT code, by perturbation theory on a 3×3×3 mesh, with the cells as VASP had relaxed them. The ions' part of κ is VASP's, with Born charges from a finite field at one k-point. The spectrum is VASP's, of independent electrons on a 3×3×3 mesh, with the empty bands raised by HSE06's shift. Tauc's line is fitted where α is 30,000 to 200,000 per cm, and no gap is given where it ends well below the cells' lowest transitions. The index is at 633 nm, from our DFT code's ε∞, with that spectrum's dispersion.", "check_against_measurements": {"summary": "Against measurements on dense films and bulk glasses of oxides and oxynitrides, this method's mean error, and its root-mean-square error in a change, were: density 1% low and 5% (45 cases); Young's modulus 18% low and 21% (29 cases); index 1% high and 3% (34 cases); dielectric constant κ 3% low and 37% (76 cases); Tauc gap 13% low and 23% (31 cases, and 1 with no value). Over amorphous materials of all sorts, they were 1% high and 2% for 50 bond lengths, and 1% high and 13% for 53 coordination numbers. No formation energy or thermal conductivity was compared. Those cases had ε∞ from VASP's finite field at one k-point, so the index and κ with our DFT code's ε∞ haven't been compared with measurements.", "properties": {"density": {"bar": "met", "least_change_taken_as_resolved": "12%"}, "Young's modulus": {"bar": "missed, with an error in a change of 21% (23% among films), against a bar of 11% and 64% for predicting no change", "least_change_taken_as_resolved": "26%"}, "refractive index": {"bar": "missed, with an error in a change of 4.1% among films, against a bar of 3.5% and 19% for predicting no change", "least_change_taken_as_resolved": "7%"}, "dielectric constant κ": {"bar": "missed, with an error in a change of 37% (45% among films), against a bar of 15% and 90% for predicting no change", "least_change_taken_as_resolved": "57%"}, "mean bond length": {"bar": "missed, with an error in a change of 2.7% among films, against a bar of 2% and 22% for predicting no change", "least_change_taken_as_resolved": "4%"}, "mean coordination number": {"bar": "missed, with an error in a change of 13% (15% among films), against a bar of 10% and 69% for predicting no change", "least_change_taken_as_resolved": "17%"}}}, "atoms_in_the_cell": {"Ga": 5, "In": 3, "Mg": 10, "O": 50, "Zn": 28}, "density_g_per_cm3": 4.93, "youngs_modulus_gpa": 105.726, "mean_coordination": 4.239, "mean_bond_length_angstrom": 1.982, "formation_energy_ev_per_atom": -1.899, "static_dielectric_constant": 9.712, "refractive_index": 1.984, "bulk_modulus_gpa": 118.352, "shear_modulus_gpa": 39.125, "electronic_dielectric_constant": 3.743, "hse06_gap_between_levels_at_gamma_ev": 2.707, "failures": [], "structure_from_the_learned_potential": {"cubic_cell_side_angstrom": 10.651, "positions_angstrom": {"Ga": [[3.756, 8.969, 2.941], [10.591, 5.456, 2.194], [7.946, 1.935, 5.664], [5.102, 9.46, 8.62], [4.693, 1.865, 9.483]], "In": [[5.81, 1.072, 3.333], [7.916, 0.886, 8.723], [0.896, 8.984, 1.701]], "Mg": [[2.848, 1.318, 1.366], [4.869, 2.181, 6.277], [7.636, 4.704, 5.771], [8.687, 7.855, 6.33], [4.482, 7.074, 0.711], [5.472, 4.686, 3.019], [8.279, 3.318, 2.852], [5.752, 9.859, 5.901], [7.156, 3.974, 8.573], [2.479, 3.614, 3.843]], "O": [[4.443, 0.027, 9.871], [9.952, 9.203, 5.573], [3.511, 6.22, 7.031], [0.42, 8.037, 10.524], [8.117, 7.556, 0.854], [4.108, 0.172, 2.343], [0.854, 4.732, 3.637], [3.898, 9.362, 7.204], [9.047, 6.162, 5.34], [3.696, 1.888, 7.889], [9.413, 2.297, 1.622], [7.666, 8.297, 3.768], [6.622, 2.948, 6.438], [6.716, 8.111, 6.413], [5.646, 5.494, 1.201], [5.341, 7.826, 9.422], [8.729, 4.381, 7.413], [8.828, 3.261, 4.727], [7.342, 0.418, 4.783], [6.916, 0.052, 1.775], [5.205, 8.499, 1.749], [3.276, 5.874, 10.29], [3.519, 4.81, 2.749], [2.748, 7.682, 1.93], [3.803, 2.601, 0.249], [6.38, 10.489, 7.766], [4.617, 8.521, 4.543], [0.91, 10.144, 8.255], [9.909, 10.284, 2.582], [0.046, 7.285, 2.832], [0.671, 6.449, 8.329], [1.271, 0.295, 0.785], [2.001, 9.563, 3.635], [1.91, 6.991, 5.145], [6.489, 2.299, 9.38], [4.597, 0.715, 5.05], [0.811, 3.998, 6.635], [8.745, 5.173, 2.396], [6.379, 2.973, 2.978], [5.96, 5.364, 7.893], [6.064, 5.459, 4.734], [1.65, 1.008, 6.064], [8.379, 4.763, 10.004], [8.975, 10.349, 10.086], [9.981, 2.164, 9.346], [8.705, 7.583, 8.333], [3.626, 3.548, 5.511], [0.494, 4.842, 0.592], [1.985, 1.922, 3.075], [9.12, 1.281, 6.961]], "Zn": [[0.685, 8.326, 8.588], [0.7, 8.35, 4.552], [8.762, 9.908, 4.088], [4.341, 6.107, 8.745], [6.189, 7.36, 4.692], [7.111, 8.668, 1.948], [9.065, 8.357, 10.124], [9.735, 3.524, 0.076], [3.467, 7.884, 5.992], [2.686, 0.605, 4.405], [1.379, 6.231, 10.246], [8.821, 6.816, 3.496], [5.276, 10.219, 0.83], [0.231, 0.506, 9.841], [1.625, 5.804, 6.756], [2.272, 2.782, 6.709], [2.352, 6.307, 3.312], [3.912, 4.41, 0.814], [2.677, 0.147, 7.55], [0.303, 1.34, 2.394], [8.679, 0.512, 1.214], [10.074, 3.033, 7.65], [10.263, 4.617, 5.144], [7.501, 5.737, 0.762], [10.642, 0.09, 6.537], [9.426, 5.759, 8.591], [6.758, 7.175, 8.133], [4.786, 5.032, 6.148]]}}, "structure_relaxed_by_dft": {"cubic_cell_side_angstrom": 10.631, "positions_angstrom": {"Ga": [[3.749, 8.952, 2.937], [10.574, 5.44, 2.187], [7.924, 1.927, 5.646], [5.096, 9.441, 8.594], [4.69, 1.869, 9.467]], "In": [[5.791, 1.067, 3.317], [7.906, 0.884, 8.702], [0.892, 8.967, 1.697]], "Mg": [[2.838, 1.317, 1.361], [4.859, 2.176, 6.264], [7.626, 4.688, 5.757], [8.664, 7.847, 6.319], [4.475, 7.065, 0.703], [5.464, 4.687, 3.018], [8.258, 3.307, 2.839], [5.732, 9.844, 5.882], [7.151, 3.965, 8.559], [2.473, 3.613, 3.843]], "O": [[4.416, 0.028, 9.845], [9.928, 9.18, 5.567], [3.511, 6.203, 7.021], [0.427, 8.022, 10.501], [8.112, 7.537, 0.866], [4.094, 0.171, 2.33], [0.857, 4.726, 3.641], [3.885, 9.346, 7.185], [9.023, 6.156, 5.336], [3.685, 1.903, 7.872], [9.397, 2.288, 1.628], [7.646, 8.284, 3.772], [6.607, 2.947, 6.438], [6.696, 8.112, 6.416], [5.634, 5.494, 1.206], [5.335, 7.81, 9.416], [8.714, 4.367, 7.392], [8.813, 3.254, 4.708], [7.315, 0.41, 4.76], [6.891, 0.057, 1.76], [5.202, 8.481, 1.746], [3.27, 5.864, 10.274], [3.518, 4.808, 2.752], [2.742, 7.665, 1.909], [3.792, 2.599, 0.257], [6.358, 10.5, 7.738], [4.613, 8.509, 4.54], [0.911, 10.129, 8.232], [9.892, 10.26, 2.576], [0.037, 7.273, 2.812], [0.676, 6.438, 8.309], [1.269, 0.292, 0.789], [1.984, 9.537, 3.631], [1.902, 6.97, 5.138], [6.491, 2.299, 9.376], [4.587, 0.715, 5.037], [0.811, 3.99, 6.637], [8.723, 5.155, 2.391], [6.36, 2.972, 2.978], [5.952, 5.345, 7.881], [6.068, 5.446, 4.726], [1.646, 1.019, 6.047], [8.373, 4.764, 9.978], [8.945, 10.316, 10.062], [9.943, 2.148, 9.329], [8.696, 7.572, 8.311], [3.628, 3.543, 5.491], [0.505, 4.813, 0.586], [1.987, 1.926, 3.066], [9.102, 1.27, 6.94]], "Zn": [[0.68, 8.315, 8.566], [0.681, 8.313, 4.541], [8.747, 9.89, 4.08], [4.335, 6.089, 8.734], [6.177, 7.345, 4.697], [7.104, 8.658, 1.951], [9.049, 8.329, 10.105], [9.711, 3.513, 0.076], [3.45, 7.871, 5.984], [2.675, 0.598, 4.393], [1.376, 6.218, 10.226], [8.791, 6.801, 3.488], [5.258, 10.187, 0.812], [0.226, 0.496, 9.825], [1.632, 5.783, 6.744], [2.274, 2.788, 6.702], [2.356, 6.3, 3.308], [3.904, 4.404, 0.82], [2.673, 0.157, 7.534], [0.303, 1.337, 2.403], [8.659, 0.507, 1.207], [10.056, 3.014, 7.628], [10.244, 4.608, 5.143], [7.486, 5.722, 0.758], [10.626, 0.093, 6.51], [9.425, 5.745, 8.564], [6.752, 7.151, 8.126], [4.787, 5.02, 6.14]]}}, "run_times": ["r²SCAN response to a field in our DFT code, 4 runs (96 to 103 atoms): 24 to 29 s each on one H100."]}